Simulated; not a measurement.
{"formula": "BaCaPb", "space_group": "Pnma", "property": "lattice thermal conductivity", "of": {"temperature_K": 600}, "method": {"name": "the phonons' Boltzmann equation with three-phonon, four-phonon and isotope scattering, and wave-like tunnelling between branches, on forces from r²SCAN", "program": "The DFT code, phono3py 4.13 and FourPhonon 1.3, with our own scripts for the force constants", "known_error": "In our test of r²SCAN near 300 K on 44 crystals that are bonded in three dimensions, it lay typically 13% above single crystals' measured values and 50% above polycrystals', and one in ten was off by a factor of 2."}, "notes": ["The crystal is taken as perfectly ordered, and any mixing of its elements on one kind of site, as in a solid solution, would usually lower the conductivity, and greatly if their masses differ widely.", "The conductivity is a mean over directions, for the perfect lattice as it is at 0 K, whether or not that survives to this temperature.", "The force constants were fitted to the forces in 118 randomly displaced supercells, with Born charges found by perturbation theory with r²SCAN.", "The strongest bonds set the cubic forces' share, which says little of a loosely held atom.", "The carriers' medians are weighted by the heat that each mode carries, and that of the free path needn't be the product of the other two. These medians follow whichever modes still carry the heat, so more scattering can raise them.", "Branches are counted from the lowest at each wavevector.", "The phonons' mesh has 637 wavevectors, and a listed mode's share of the heat is that of all its equivalent wavevectors together. The modes nearest Γ also stand for the longer waves that the mesh misses, so their shares, and those of the lowest frequencies, depend on the mesh. The four-phonon rates are sampled at random, so the lifetime and share of a mode that is scattered mostly that way can be far off.", "Tunnelling between branches is in the conductivity, and is left out of the shares of the heat and of the medians.", "Wavevectors q are in the reciprocal axes of the conventional cell.", "The vibrations are calculated without spin–orbit coupling, which can shift them with such heavy atoms.", "The remaining notes are on the crystal's structure and ground state.", "The ground state's two gaps alone don't show whether spin–orbit coupling has inverted the bands.", "Without spin–orbit coupling, the gap in r²SCAN of a compound of Pb, Bi or Po can be far wider than the real one, as it is in PbTe and Bi₂Te₃.", "With spin–orbit coupling a gap in r²SCAN is usually too narrow, unless the bands are inverted, so it needn't be nearer the real one than the gap without."], "caution": "Some of these results are doubtful; see the notes after them.", "structure": {"cell": {"a": 8.955, "b": 5.354, "c": 9.745}, "sites": [["Ba", "4c", 0.0208, 0.25, 0.1816], ["Ca", "4c", 0.144, 0.25, 0.5724], ["Pb", "4c", 0.2758, 0.25, 0.8927]], "relaxed_in": "r²SCAN", "starting_structure": "a calculated one from the Materials Project"}, "values": {"conductivity_W_per_m_K": 0.77, "conductivity_by_axis_W_per_m_K": {"a": 0.67, "b": 0.92, "c": 0.72}, "isotopically_pure_conductivity_W_per_m_K": 0.77, "conductivity_in_100_nm_grains_W_per_m_K": 0.65, "conductivity_by_axis_within_one_100_nm_grain_W_per_m_K": {"a": 0.56, "b": 0.79, "c": 0.61}, "frequency_below_which_heat_is_carried_in_100_nm_grains_cm-1": {"50%": 36, "90%": 57}, "percent_of_heat_by_the_lowest_three_branches_in_100_nm_grains": 67, "lattice_thermal_diffusivity_mm2_per_s": 0.73, "isochoric_heat_capacity_MJ_per_m3_K": 1.06, "heat_carriers": {"median_free_path_nm": 13, "median_speed_km_per_s": 1.4, "median_lifetime_ps": 9.3, "percent_of_heat_capacity_that_carries_half_the_heat": 2.0}, "frequency_below_which_heat_is_carried_cm-1": {"50%": 33, "90%": 55}, "percent_of_heat_by_frequency_cm-1": {"0 to 20": 21, "20 to 30": 22, "30 to 40": 22, "40 to 50": 20, "50 to 60": 8, "60 to 70": 3, "over 70": 4}, "percent_of_heat_by_branch": {"1": 23, "2": 21, "3": 27, "4": 6, "5": 6, "6": 4, "7 to 36": 13}, "modes_that_carry_the_most_heat": [{"branch": 3, "at": "q = (1/7, 1/13, 1/7)", "equivalent_wavevectors": 8, "frequency_cm-1": 27, "speed_km_per_s": 2.9, "lifetime_ps": 12, "percent_of_heat": 2.2}, {"branch": 3, "at": "q = (1/7, 0, 0)", "equivalent_wavevectors": 2, "frequency_cm-1": 16, "speed_km_per_s": 2.9, "lifetime_ps": 31, "percent_of_heat": 2.1}, {"branch": 3, "at": "q = (0, 0, 1/7)", "equivalent_wavevectors": 2, "frequency_cm-1": 13, "speed_km_per_s": 2.7, "lifetime_ps": 41, "percent_of_heat": 2.1}, {"branch": 3, "at": "q = (0, 1/13, 0)", "equivalent_wavevectors": 2, "frequency_cm-1": 15, "speed_km_per_s": 3.0, "lifetime_ps": 30, "percent_of_heat": 1.9}, {"branch": 3, "at": "q = (1/7, 0, 1/7)", "equivalent_wavevectors": 4, "frequency_cm-1": 21, "speed_km_per_s": 2.7, "lifetime_ps": 19, "percent_of_heat": 1.9}, {"branch": 3, "at": "q = (0, 1/13, 1/7)", "equivalent_wavevectors": 4, "frequency_cm-1": 22, "speed_km_per_s": 3.1, "lifetime_ps": 14, "percent_of_heat": 1.6}, {"branch": 3, "at": "q = (1/7, 1/13, 0)", "equivalent_wavevectors": 4, "frequency_cm-1": 22, "speed_km_per_s": 3.0, "lifetime_ps": 13, "percent_of_heat": 1.5}, {"branch": 3, "at": "q = (1/7, 2/13, 1/7)", "equivalent_wavevectors": 8, "frequency_cm-1": 36, "speed_km_per_s": 2.6, "lifetime_ps": 10, "percent_of_heat": 1.3}], "heat_capacity_weighted_anharmonic_linewidth_percent_of_frequency": 2.9, "that_linewidth_without_four_phonon_scattering_percent": 1.5, "cubic_forces_at_classical_thermal_displacements_percent_of_harmonic": 28, "four_phonon_percent_of_heat_carrying_phonons_scattering": 31, "tunnelling_percent_of_conductivity": 11}, "ground_state": {"method": "r²SCAN", "program": "dft", "energy_above_hull_meV_per_atom": 0, "magnetic_order": "none"}, "notes_on_the_results": {"notes": ["The conductivity would be 77% higher without four-phonon scattering, and unchanged in the relaxation-time approximation. The rise without four-phonon scattering is more than those collisions' share suggests, partly since it rests on modes with little other scattering, which are sampled coarsely.", "Our own correction for the longest sound waves, which phono3py's mesh samples poorly, gives 8% of the conductivity.", "The grains' walls are taken to scatter every phonon. The conductivity in grains includes 0.08 W/(m K) of tunnelling, which was calculated again with the walls' scattering added to the modes' widths. The values by axis within one grain include tunnelling.", "Tunnelling isn't calculated again for the mean values without four-phonon scattering and with one isotope of each element, but is held at 0.08 W/(m K).", "By the fitted force constants, the lowest optical mode at Γ is 44 cm⁻¹, moving the atoms mostly along c, with 74% of its kinetic energy on Pb and 23% on Ba; and the lowest mode of the waves that double the cell, at q = (1/2, 0, 0), is 27 cm⁻¹, moving the atoms mostly along c, with 58% of its kinetic energy on Pb and 33% on Ba. Under 40 cm⁻¹ the fit can be off by tens of cm⁻¹, and can hide a weak instability. A mode can be low because its atoms are heavy, so these shares needn't show which atom is held most loosely.", "A separate calculation of its harmonic spectrum, by frozen waves, found no imaginary mode at its own wavevectors."]}, "run_times": {"this_property": ["Drawing of randomly displaced supercells: 1 s on 4 vCPUs (AMD EPYC).", "r²SCAN single point, 120 runs: from 9 s (36 atoms, 6 k-points) to 39 s (60 atoms, 6 k-points) on 16 vCPUs (AMD EPYC), summing to 34 min.", "r²SCAN single point, 2 runs (36 atoms, 4 k-points): 20 s each on 4 vCPUs (AMD EPYC).", "r²SCAN DFPT permittivity and Born charges with their ground state (12 atoms, 90 k-points, further k-points of its own for the field's response): 2.2 min on 16 vCPUs (AMD EPYC).", "phono3py and FourPhonon, phonon Boltzmann transport with three-phonon scattering and randomly sampled four-phonon processes, after a fit of force constants to given forces (12 atoms, 637 three-phonon q-points): 2.5 min on 16 vCPUs (AMD EPYC).", "Together these used 10 vCPU-hours."]}}